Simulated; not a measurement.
{"formula": "Fe2BP3O12", "space_group": "P6_3/m", "property": "magnetocrystalline anisotropy and orbital moments", "method": {"name": "r²SCAN with spin–orbit coupling, in the projected form, by second variation, without the spins' canting", "program": "dft", "known_error": "On insulators with first-row d³ or high-spin d⁵ ions in our tests, it missed the measured anisotropy by up to 0.35 meV per magnetic atom. On eight of those in the DFT code, second variation missed by up to 0.13 meV, which was half of that crystal's measured value, and gave the wrong sign for one with a tiny anisotropy. r²SCAN has no unique form for spins that can tilt. On 60 random magnets with small cells, in the DFT code but with older PAW data and coarser k-meshes, the spin–orbit part in its multicollinear form, which we trust less, differed from the projected form's by a median of 21%, and had the other sign for 6."}, "notes": ["These values belong to the calculated collinear order, which may well not be the real one, and another order would have others.", "The anisotropy is for 0 K, and includes the dipolar energy. We haven't tested the orbital moments against measurements.", "An element's sites are numbered as they come in the structure.", "The remaining notes are on the crystal's structure and ground state.", "In our tests on oxides, the gap in r²SCAN with a U missed measured ones by 0.5 eV on average, and was about as often too wide as too narrow.", "r²SCAN+U can choose the wrong magnetic order, or give one to a crystal that really has none."], "caution": "Some of these results are doubtful; see the notes after them.", "values": {"anisotropy_constant_MJ_per_m3": -0.1, "anisotropy_energy_meV_per_magnetic_atom": -0.068, "easy_plane_at_right_angles_to": "c", "direction_is_clear_of_the_known_error": false, "orbital_moments_μB": {"spins along c": {"Fe": 0.014}, "spins along a": {"Fe": 0.014}}}, "structure": {"cell": {"a": 8.037, "c": 7.44}, "sites": [["Fe", "4f", "1/3", "2/3", 0.0485], ["B", "2a", 0, 0, 0.25], ["P", "6h", 0.3601, 0.0452, 0.25], ["O", "6h", 0.0577, 0.1903, 0.25], ["O", "6h", 0.1251, 0.5219, 0.25], ["O", "12i", 0.1629, 0.7298, 0.5798]], "relaxed_in": "r²SCAN+U (U = 2.5 eV on Fe)", "starting_structure": "a measured one from the Crystallography Open Database"}, "ground_state": {"method": "r²SCAN+U", "program": "dft", "energy_above_hull_meV_per_atom": 0, "magnetic_order": "antiferromagnetic"}, "notes_on_the_results": {"notes": ["In the calculated order, spins are opposed in all of the Fe–Fe pairs at 3.00 Å. The real crystal's pattern can be another.", "Spin–orbit coupling is added to the collinear state by second variation. In r²SCAN the spin moments within atomic spheres are Fe ±3.94, O3 ±0.09 μB. This calculation leaves out the U, so its moments and gap differ from the ground state's. Without spin–orbit coupling, and on a rough k-mesh, the gap is about 2.3 eV.", "The spins come out lying in the plane at right angles to c. Along c they cost 0.068 meV per magnetic atom more, so K = −0.105 MJ/m³. In our tests on insulators semilocal functionals have missed by as much as this K, so which direction is easiest is in some doubt.", "In meV per magnetic atom, the energy along a less that along c is made of +0.032 from spin–orbit coupling in second variation and −0.100 from the dipolar fields between the atoms (without a sample's shape). Half the change in each element's spin–orbit energy is Fe +0.021, B +0.000, P +0.002, O +0.009. That splits what two elements cause together equally between them, and would add up to the first part if second order were exact.", "Orbital moments are means over a site's atoms, projected on orthogonalised (Löwdin) atomic orbitals, in second variation, and positive where parallel to the atom's spin.", "The dipolar part is summed over the spin density of the run without spin–orbit coupling. It leaves out each atom's field on itself, taking an atom to be all the points that lie nearest to it.", "In its projected form, r²SCAN sees the spin density only along the direction that is being tested, so a tilt of the spins away from that direction has no exchange field. Symmetry lets the spins cant when they lie along some of these directions. The projected form leaves out the energy of that canting, which can exceed the whole anisotropy, and reverse its sign. Second variation in the multicollinear form, which includes canting but can also give an ion a false anisotropy, above all one of spin ½, would make the whole energy along a less that along c −0.042 meV per magnetic atom, in place of −0.068.", "The finest k-mesh has 216 points, with a smearing of 0.05 eV. The directions are compared by their free energies at that smearing. The PAW data and the cutoff, of 594 eV, are the defaults of the DFT code."]}, "run_times": {"this_property": ["r²SCAN single point (36 atoms, 3×3×3 k-mesh, spin-polarised): 17 s on 8 vCPUs (Intel Xeon).", "NumPy and SciPy, dipolar sum over the spin density: 32 s on 8 vCPUs (Intel Xeon).", "r²SCAN single point with force-theorem magnetic anisotropy, continued from the converged state, 2 runs (36 atoms, 3×3×3 k-mesh, 6×6×6 k-mesh for the non-self-consistent bands, spin-polarised): 2.4 to 3.0 min each on 8 vCPUs (Intel Xeon).", "Together these used 50 vCPU-minutes."]}}